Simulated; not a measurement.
{"material": "amorphous SiO₂/largely crystalline HfO₂ with an oxide layer of 50% Be and 50% Mg, at 10.9×10¹⁴ cations/cm²", "family": "thinner and thicker dipole layers between amorphous silica and largely crystalline hafnia", "design": {"dopant": "Be", "codopant": "Mg", "share": 50, "cations": 12}, "added_cations_1e14_per_cm2": {"Be": 5.44, "Mg": 5.44}, "method": "Learned potentials made this structure. NEP89 quenched the two films, and PET-MAD relaxed them, and then, with every mass set to 25 u, melted the middle of the stack at 5000 K, held it at 3200 K for 4.5 ps, cooled it to 1400 K in 9 ps and then to 100 K, and relaxed it. r²SCAN at 500 eV (PAW, Γ point, dipole correction) then relaxed it for up to 12 steps, towards 0.12 eV/Å. Atoms tagged 0 stayed where the potentials put them, and those tagged 2 moved as one body. The undoped stacks' and crystalline oxides' values were calculated beforehand in the DFT code, with the same PAW files. A threshold shift is the vacuum step of a blank, which is the same stack with a layer of HfO₂, less this stack's. The blank's layer has as many cations as this one. What HSE06 adds to the blank is taken from a blank with eight. No cell was tested for whether bonds still join the silica to the hafnia.", "check_against_measurements": "At this dose the method failed its check. With La, Al and Y, mean shifts from the blank were 0.37 V off, where predicting no shift gives 0.29, though the three came out in the measured order. From the stack with no layer, which wasn't the check's zero, they were 0.20 V off. The measured values were interpolated or scaled from other doses, and the other elements and quantities are unchecked at this one. No measured shift was compared for Be. Measured with Mg alone, in other stacks: −0.2 V (Ritzenthaler et al., ICICDT 2015) and −0.5 V (Sato et al., VLSI Symposium 2008), both at unknown doses.", "limits": "There is no silicon channel, gate metal or fixed charge, and the layer was put at the interface by hand. The potentials have no explicit long-range electrostatics. PET-MAD's energies favour large dipoles more than r²SCAN's do, so it probably exaggerates differences between layers. The slab's free faces can set its gap. The melt's height is fixed by an assumed volume for each oxide, which the added thickness mostly repeats.", "note": "This is one small glass. Its step scatters from glass to glass by 0.6 to 1.2 V, depending on the layer, so only the mean of many is a prediction. A state's shares are as the DFT code divides it among the atoms, and another division would give other shares.", "zero_of_the_shifts": "The blank only adds HfO₂ to HfO₂, which should shift nothing, yet its vacuum step lies 0.41 ± 0.05 V from that of the stack with no layer, for an unknown cause. So the zero of these shifts is unsure by about that much, and those from the blank were mostly more negative than the measured ones. This layer's mean shift is negative from the blank and positive from the stack with no layer, so the calculation doesn't show which way it moves a threshold.", "threshold_shift_of_all_cells_V": {"mean": -0.399, "standard_error": 0.084, "cells": 128, "mean_from_the_stack_with_no_layer": 0.011}, "r2SCAN": {"vacuum_step_hafnia_less_silica_eV": -0.829, "slab_gap_eV": 4.526, "highest_filled_state_shares": {"Si": 0.0, "O": 0.95, "Hf": 0.04, "Mg": 0.0, "Be": 0.0}, "lowest_empty_state_shares": {"Si": 0.0, "O": 0.4, "Hf": 0.59, "Mg": 0.01, "Be": 0.0}, "threshold_shift_V": -0.795, "largest_force_left_eV_per_angstrom": 0.12, "dopants": {"Be": {"effective_coordination_number": 3.26, "oxygen_bond_angstrom": 1.582, "share_of_its_oxygens_on_Si": 0.45, "share_of_its_oxygens_on_Hf": 0.6}, "Mg": {"effective_coordination_number": 4.32, "oxygen_bond_angstrom": 2.027, "share_of_its_oxygens_on_Si": 0.43, "share_of_its_oxygens_on_Hf": 0.7}}, "Si_O_Si_bridges": 41, "oxygens_on_one_Si": 14, "O_O_bonds": 0}, "structure_from_the_learned_potentials": {"cell_angstrom": [10.5, 10.5, 28.0], "elements": "Si Si O O O O Si Si O Si Si Si O O Si O O O O O Si Si Si O Si Si O O Si Si O Si O O O O O Si Si O O O O O O O O O O O Si O Si O O O Si O O O Si O O O O O O O O Si Si O O O O O Hf Hf Hf O O O Hf O O O O O Hf O Hf O Hf O O O O Hf O O Hf O Hf Hf Hf O O Hf Hf O Hf O O O O O Hf O O O O O Hf Hf Hf O Hf O Hf O O O O O O Hf O O O O O Hf O Hf Mg O O O O Mg Mg Mg Mg O Be O O O O Be Be O Be O Mg Be Be O", "tags": "111011101000100000101010100111110001000011100110010010100101111001100101112111111212122221212121122212221112112222121112212121122211112222221121111111111111111111111111", "positions_angstrom": [[1.773, 7.904, 14.161], [8.045, 1.113, 8.996], [2.158, 5.842, 9.433], [2.651, 1.291, 7.014], [3.282, 7.902, 13.409], [7.668, 9.913, 12.231], [3.985, 8.81, 12.192], [8.625, 1.405, 5.905], [7.937, 7.354, 12.593], [2.862, 2.906, 6.945], [1.826, 6.92, 8.298], [10.411, 3.842, 5.855], [3.55, 4.162, 10.938], [6.499, 3.457, 7.178], [7.624, 4.631, 7.222], [4.256, 3.054, 6.023], [7.015, 5.874, 6.398], [8.949, 10.359, 5.482], [5.553, 8.39, 12.112], [7.37, 8.236, 5.357], [7.42, 0.278, 13.674], [3.783, 0.12, 7.052], [2.506, 4.295, 9.686], [3.461, 9.398, 6.021], [7.124, 8.41, 11.696], [7.291, 8.768, 8.563], [8.755, 1.414, 7.548], [6.504, 7.96, 15.259], [0.248, 1.844, 13.421], [7.547, 3.919, 10.042], [7.873, 1.679, 12.98], [4.92, 3.813, 11.793], [2.096, 7.242, 5.152], [6.136, 8.044, 7.673], [7.091, 1.838, 5.419], [1.009, 3.624, 9.892], [9.135, 4.276, 6.768], [0.604, 6.722, 5.639], [6.324, 7.329, 6.209], [3.176, 3.6, 8.403], [1.449, 9.021, 15.294], [0.661, 7.797, 13.038], [7.234, 2.42, 9.508], [7.843, 4.937, 8.786], [9.776, 2.42, 5.273], [7.391, 8.191, 10.102], [1.551, 8.389, 8.927], [1.421, 3.504, 6.438], [3.222, 7.095, 7.474], [5.817, 0.368, 13.964], [3.409, 7.758, 5.996], [8.639, 8.682, 7.604], [4.593, 1.127, 13.139], [4.869, 7.239, 5.488], [3.352, 8.578, 10.75], [10.0, 7.893, 5.374], [8.78, 8.806, 5.955], [1.835, 6.456, 15.034], [7.026, 10.352, 8.811], [8.94, 3.909, 10.9], [0.041, 4.074, 11.156], [4.042, 1.953, 14.42], [1.894, 0.248, 10.138], [5.224, 0.85, 6.827], [3.758, 9.966, 8.513], [0.426, 5.493, 11.699], [6.267, 4.298, 10.983], [0.204, 5.249, 5.018], [0.657, 6.54, 7.256], [2.606, 9.473, 9.582], [5.748, 2.313, 6.306], [9.081, 0.856, 10.242], [9.974, 2.884, 14.447], [6.3, 2.471, 19.151], [7.962, 2.505, 22.976], [6.413, 0.301, 17.191], [0.423, 4.583, 15.297], [5.025, 4.288, 18.83], [8.094, 6.866, 14.503], [6.725, 2.627, 15.645], [1.599, 1.398, 14.106], [2.712, 6.01, 22.97], [10.242, 7.639, 18.896], [10.403, 2.508, 22.919], [9.25, 7.926, 15.91], [7.964, 6.004, 22.971], [2.705, 9.509, 22.974], [10.357, 7.761, 20.962], [9.108, 7.757, 22.549], [1.079, 7.82, 17.359], [6.521, 9.505, 21.449], [3.767, 2.532, 19.218], [9.109, 0.754, 22.551], [0.89, 6.005, 19.316], [7.634, 4.252, 21.16], [3.741, 9.482, 19.048], [8.907, 6.132, 18.633], [3.855, 0.756, 22.549], [5.108, 0.755, 20.964], [7.637, 0.753, 21.163], [2.553, 2.482, 17.722], [5.108, 7.754, 20.962], [3.856, 7.758, 22.546], [3.858, 4.257, 22.551], [10.278, 0.77, 18.822], [6.246, 9.509, 19.402], [1.247, 0.786, 17.413], [1.272, 6.01, 21.443], [7.641, 9.224, 16.762], [4.505, 6.074, 15.534], [6.522, 6.004, 21.448], [7.636, 7.756, 21.161], [5.108, 4.255, 20.966], [10.359, 0.756, 20.963], [1.03, 9.493, 19.297], [10.404, 6.009, 22.916], [5.069, 7.768, 18.834], [4.252, 3.56, 16.925], [7.303, 5.054, 14.61], [2.386, 7.76, 21.155], [2.387, 0.759, 21.158], [3.772, 0.778, 17.16], [6.521, 2.502, 21.449], [5.648, 4.394, 15.599], [1.269, 9.51, 21.444], [9.173, 2.392, 18.449], [5.14, 0.656, 18.854], [10.4, 9.51, 22.918], [1.272, 2.508, 21.446], [2.71, 2.509, 22.975], [9.151, 9.595, 18.147], [6.276, 5.973, 19.437], [9.552, 4.413, 16.723], [6.596, 4.722, 17.396], [5.146, 9.505, 22.917], [9.109, 4.254, 22.546], [5.152, 2.505, 22.923], [5.154, 6.009, 22.922], [7.957, 9.505, 22.982], [2.386, 4.258, 21.16], [3.916, 5.998, 18.546], [10.333, 4.319, 18.584], [10.358, 4.254, 20.961], [2.442, 9.55, 17.559], [7.518, 2.807, 17.535], [6.779, 7.582, 17.695], [1.064, 2.593, 19.251], [9.848, 5.79, 14.082], [4.984, 2.171, 11.974], [8.051, 3.195, 14.27], [0.472, 1.159, 10.754], [5.299, 1.215, 15.834], [3.322, 5.512, 14.002], [4.824, 4.496, 13.258], [8.73, 0.729, 11.82], [2.195, 3.931, 14.511], [8.106, 10.256, 14.999], [4.041, 8.179, 16.884], [1.526, 4.296, 17.21], [2.592, 2.481, 14.362], [0.266, 8.273, 16.071], [0.518, 2.808, 12.085], [7.337, 6.113, 18.236], [10.105, 0.612, 12.586], [2.775, 6.286, 16.951], [0.051, 6.431, 12.804], [5.086, 7.505, 15.83], [3.766, 10.373, 12.581]]}, "structure_after_r2SCAN": {"cell_angstrom": [10.5, 10.5, 28.0], "elements": "Si Si O O O O Si Si O Si Si Si O O Si O O O O O Si Si Si O Si Si O O Si Si O Si O O O O O Si Si O O O O O O O O O O O Si O Si O O O Si O O O Si O O O O O O O O Si Si O O O O O Hf Hf Hf O O O Hf O O O O O Hf O Hf O Hf O O O O Hf O O Hf O Hf Hf Hf O O Hf Hf O Hf O O O O O Hf O O O O O Hf Hf Hf O Hf O Hf O O O O O O Hf O O O O O Hf O Hf Mg O O O O Mg Mg Mg Mg O Be O O O O Be Be O Be O Mg Be Be O", "tags": "111011101000100000101010100111110001000011100110010010100101111001100101112111111212122221212121122212221112112222121112212121122211112222221121111111111111111111111111", "positions_angstrom": [[1.71, 7.866, 13.968], [8.036, 1.109, 8.979], [2.138, 5.844, 9.431], [2.651, 1.291, 7.014], [3.244, 7.852, 13.269], [7.625, 9.862, 12.145], [3.983, 8.73, 12.073], [8.625, 1.405, 5.905], [7.957, 7.295, 12.48], [2.862, 2.906, 6.945], [1.826, 6.92, 8.298], [10.411, 3.842, 5.855], [3.507, 4.156, 10.917], [6.499, 3.457, 7.178], [7.624, 4.631, 7.222], [4.256, 3.054, 6.023], [7.015, 5.874, 6.398], [8.949, 10.359, 5.482], [5.544, 8.3, 12.018], [7.37, 8.236, 5.357], [7.369, 0.257, 13.569], [3.783, 0.12, 7.052], [2.467, 4.291, 9.664], [3.461, 9.398, 6.021], [7.117, 8.356, 11.635], [7.291, 8.768, 8.563], [8.755, 1.414, 7.548], [6.426, 7.964, 15.043], [0.185, 1.753, 13.351], [7.545, 3.906, 10.026], [7.817, 1.638, 12.826], [4.898, 3.758, 11.699], [2.096, 7.242, 5.152], [6.136, 8.044, 7.673], [7.091, 1.838, 5.419], [0.981, 3.603, 9.81], [9.135, 4.276, 6.768], [0.604, 6.722, 5.639], [6.324, 7.329, 6.209], [3.176, 3.6, 8.403], [1.376, 8.989, 15.086], [0.621, 7.761, 12.826], [7.226, 2.414, 9.483], [7.843, 4.937, 8.786], [9.776, 2.42, 5.273], [7.407, 8.142, 10.054], [1.519, 8.401, 8.877], [1.421, 3.504, 6.438], [3.222, 7.095, 7.474], [5.766, 0.33, 13.815], [3.409, 7.758, 5.996], [8.639, 8.682, 7.604], [4.562, 1.069, 12.956], [4.869, 7.239, 5.488], [3.366, 8.46, 10.632], [10.0, 7.893, 5.374], [8.78, 8.806, 5.955], [1.762, 6.417, 14.828], [7.026, 10.352, 8.811], [8.925, 3.876, 10.898], [0.041, 3.974, 11.112], [3.967, 1.908, 14.197], [1.928, 0.195, 10.164], [5.224, 0.85, 6.827], [3.758, 9.966, 8.513], [0.485, 5.349, 11.718], [6.245, 4.293, 10.932], [0.204, 5.249, 5.018], [0.657, 6.54, 7.256], [2.607, 9.434, 9.549], [5.748, 2.313, 6.306], [9.072, 0.812, 10.197], [9.894, 2.849, 14.284], [6.245, 2.451, 18.901], [7.908, 2.475, 22.726], [6.32, 0.295, 16.962], [0.369, 4.546, 15.118], [4.972, 4.255, 18.589], [8.031, 6.842, 14.397], [6.649, 2.603, 15.406], [1.524, 1.332, 14.069], [2.658, 5.98, 22.72], [10.164, 7.598, 18.657], [10.35, 2.478, 22.669], [9.189, 7.913, 15.776], [7.91, 5.974, 22.721], [2.652, 9.479, 22.724], [10.304, 7.731, 20.712], [9.055, 7.727, 22.299], [1.032, 7.779, 17.143], [6.468, 9.475, 21.199], [3.7, 2.51, 18.987], [9.056, 0.724, 22.301], [0.831, 5.98, 19.071], [7.581, 4.222, 20.91], [3.693, 9.451, 18.824], [8.839, 6.091, 18.404], [3.802, 0.726, 22.299], [5.054, 0.725, 20.714], [7.583, 0.723, 20.913], [2.49, 2.452, 17.495], [5.055, 7.724, 20.712], [3.802, 7.728, 22.296], [3.804, 4.227, 22.301], [10.213, 0.744, 18.589], [6.214, 9.477, 19.134], [1.178, 0.759, 17.186], [1.218, 5.98, 21.193], [7.553, 9.218, 16.62], [4.428, 6.053, 15.323], [6.468, 5.974, 21.198], [7.582, 7.726, 20.911], [5.054, 4.225, 20.716], [10.306, 0.726, 20.713], [0.98, 9.461, 19.055], [10.351, 5.979, 22.666], [5.004, 7.728, 18.597], [4.193, 3.511, 16.684], [7.242, 5.04, 14.432], [2.332, 7.73, 20.905], [2.333, 0.729, 20.908], [3.696, 0.755, 16.943], [6.467, 2.472, 21.199], [5.562, 4.364, 15.357], [1.216, 9.48, 21.194], [9.104, 2.356, 18.246], [5.078, 0.631, 18.618], [10.346, 9.48, 22.669], [1.219, 2.478, 21.196], [2.657, 2.479, 22.725], [9.084, 9.575, 17.959], [6.216, 5.939, 19.198], [9.472, 4.345, 16.52], [6.536, 4.702, 17.167], [5.093, 9.475, 22.667], [9.055, 4.223, 22.297], [5.099, 2.475, 22.673], [5.101, 5.979, 22.672], [7.904, 9.475, 22.732], [2.333, 4.228, 20.91], [3.858, 5.966, 18.309], [10.285, 4.286, 18.368], [10.305, 4.224, 20.711], [2.378, 9.529, 17.346], [7.484, 2.822, 17.292], [6.707, 7.529, 17.456], [1.007, 2.565, 19.014], [9.782, 5.785, 13.963], [4.965, 2.114, 11.792], [7.988, 3.199, 14.066], [0.436, 0.994, 10.751], [5.205, 1.223, 15.64], [3.234, 5.466, 13.793], [4.795, 4.404, 13.178], [8.69, 0.672, 11.747], [2.12, 3.88, 14.284], [8.074, 10.256, 14.885], [3.975, 8.161, 16.652], [1.47, 4.279, 16.988], [2.526, 2.434, 14.17], [0.202, 8.258, 15.884], [0.504, 2.654, 11.969], [7.27, 6.069, 17.999], [10.037, 0.503, 12.551], [2.711, 6.274, 16.732], [-0.005, 6.389, 12.69], [5.008, 7.49, 15.6], [3.758, 10.301, 12.408]]}, "run_times": ["melt and quench of 2 cells with the learned potential PET-MAD, 64 runs (168 atoms): 2,767 to 6,503 s each on 4 vCPUs (AMD EPYC, Intel Xeon).", "r²SCAN relaxation, 128 runs (168 atoms): 121 to 727 s each on 16 vCPUs (AMD EPYC, Intel Xeon).", "HSE06 single point, 4 runs (168 atoms): 395 to 955 s each on 16 vCPUs (AMD EPYC, Intel Xeon)."]}